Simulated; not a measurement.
{"formula": "Zr8Ni3Au", "space_group": "C222", "property": "orbital make-up of the electronic states", "method": {"name": "r²SCAN, with Löwdin's projections of the states", "program": "our DFT code", "known_error": "In our tests on 61 crystals, our DFT code and VASP agreed within 0.05 eV on a centre and 1 point on a share nine times in ten, but another choice of orbitals often changes a share by 10 to 60% of itself, and typically moves a centre by 0.1 eV, or by 0.3 for an early metal's d and 0.7 for a metal's p."}, "notes": ["Our DFT code projects the states on free atoms' orbitals, made orthogonal by Löwdin's method, and our own script averages over energy, so counts and shares are approximate.", "A shell's centre is the mean energy of the middle 80% of its filled states, over all its element's atoms, and its marks are the means around their 10% and 90% points. Its count includes its share of the bonds, so a formally empty shell has one too.", "Energies are from the Fermi level, and states are counted down to −12 eV, or −17 for Zr 4d. A shell may have gaps between its marks, so its centre is a mean and needn't be a level. Weight in a distant band can pull a mark far out, and the centre too.", "Densities of states are of both spins, and are converged to about 5%, except beside narrow peaks and in dips. Those at the Fermi level are averaged over about 0.1 eV, so beside a steep edge they take in its tail.", "The rest of the states lies in shells that aren't named, such as most elements' outer s, or in no orbital, as between the atoms. Most metals' empty p shells aren't projected on, so their neighbours' counts and shares take in part of that weight.", "These states are calculated without spin–orbit coupling, which would split Au 5d."], "values": {"filled_shells": {"Zr 4d": {"electrons_per_atom": 3.1, "centre_eV": -1.5, "lower_mark_eV": -3.9, "upper_mark_eV": -0.3}, "Ni 3d": {"electrons_per_atom": 8.8, "centre_eV": -2.3, "lower_mark_eV": -3.2, "upper_mark_eV": -1.2}, "Au 5d": {"electrons_per_atom": 9.4, "centre_eV": -5.96, "lower_mark_eV": -6.2, "upper_mark_eV": -5.0}}, "states_at_the_fermi_level_per_eV_per_atom": 0.92, "mean_states_per_eV_per_atom_in_ranges_from_the_fermi_level": {"−1.5 to 0 eV": 1.1, "−0.3 to 0 eV": 1.13, "0 to 0.3 eV": 0.94, "0 to 1.5 eV": 0.97}, "shares_at_the_fermi_level_percent": {"Zr 4d": 74, "Ni 3d": 9, "Au 5d": 1, "the rest": 16}, "states_at_the_fermi_level_per_eV_per_atom_of_its_element": {"Zr 4d": 1.02, "Ni 3d": 0.35, "Au 5d": 0.085}}, "structure": {"cell": {"a": 5.265, "b": 9.316, "c": 9.319}, "sites": [["Zr", "4k", 0.25, 0.25, 0.5966], ["Zr", "4k", 0.25, 0.25, 0.9162], ["Zr", "8l", 0.2442, 0.4117, 0.2394], ["Ni", "2a", 0, 0, 0], ["Ni", "2b", 0, 0.5, 0], ["Ni", "2c", 0.5, 0, 0.5], ["Au", "2d", 0, 0, 0.5]], "relaxed_in": "r²SCAN", "starting_structure": "a calculated one, made by putting other elements into a structure from the Materials Project or the Crystallography Open Database and relaxing it with the learned potential PET-OMat"}, "ground_state": {"method": "r²SCAN", "program": "our DFT code", "energy_above_hull_meV_per_atom": 28, "magnetic_order": "none"}, "notes_on_the_results": {"notes": ["Within 1.5 eV of the Fermi level the density of states, per eV and atom and averaged over about 0.1 eV, is highest (1.61) at −0.60 eV. It stays above half of that from −1.03 to +1.33 eV. Within 1.5 eV of the Fermi level it is lowest (0.63) at −1.15 eV."]}, "run_times": {"this_property": ["Our DFT code, r²SCAN single point with density of states (12 atoms, 256 k-points, 1,372-point k-mesh for the density of states): 73 s on 16 vCPUs (AMD EPYC)."]}}